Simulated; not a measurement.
{"series": "infrared bands: dissociative adsorption, as the site changes (reaction: SiH₂Cl₂(g) → SiHCl₂* + H*; crystal: Si; face: (001)-2×1; cover of the other sites: none; site's atoms: Ge and Ge)", "what_changes": "the site", "about": "These values are gathered from the members' own records, and the series may have further members that aren't given here. A pair of members is compared in the methods that have both. The methods disagree on it if two put it in opposite orders, each by more than any stated margin, and it's otherwise too close to tell if one is within that margin. Signs are counted likewise. A percentage is null where the mean size is within the margin. Agreement between methods doesn't show that they're right.", "quantities": [{"quantity": "the harmonic wavenumber of the mean M–H stretch of MH, after the step, in cm⁻¹", "methods_and_checks": ["Plane-wave PAW DFT on slabs in VASP 6.6.1, with each method's force constants at its own minimum, for the atoms around the named group alone. In the quantity's name, M stands for an added group's central atom, A for one of the face's own atoms other than C, N, O or a chalcogen, and Hal for a halogen. A mean is over r²SCAN+rVV10's modes of that motion, by our code's assignment, whatever their phase or intensity, so neither it nor a highest mode need be where a member's band peaks. The other methods' modes are matched to those. Anharmonicity, which these values lack, lowers a stretch of H by about 4%, or more if it's hydrogen-bonded. Against 31 measured bands of groups on semiconductors, r²SCAN+rVV10's wavenumbers (with anharmonicity for stretches of H, and otherwise harmonic) are a median 0.6% off, or 12 cm⁻¹, with 12 too high. 30 are within 6%, and the worst is 7% off. Of 23 differences of 20 cm⁻¹ or more between like bands, 23 have the right sign, and their median error is 30%. That passed our marks, which were a median of 2.5%, nine in ten within 6%, four signs in five, and differences to 50%."], "members": [{"member": "at neighbouring atoms of two dimers in one row (bare Ge and bare Ge)", "note": "Here it's the mean Si–H stretch of SiH on two Cl and Ge.", "r²SCAN+rVV10": 2230.0, "rev-vdW-DF2": 2150.0, "PBEsol": 2156.0}, {"member": "at the two atoms of one dimer (bare Ge and bare Ge)", "note": "Here it's the mean Si–H stretch of SiH on two Cl and Ge.", "r²SCAN+rVV10": 2207.0, "rev-vdW-DF2": 2124.0, "PBEsol": 2137.0}], "agreement": {"margin": 10.0, "all methods": {"on_each_member's_sign": {"agree": 2, "disagree": 0}, "on_each_pair's_order": {"agree": 1, "disagree": 0}}, "rev-vdW-DF2 against r²SCAN+rVV10": {"on_each_member's_sign": {"agree": 2, "disagree": 0}, "on_each_pair's_order": {"agree": 1, "disagree": 0}, "mean_difference": -81.5, "mean_absolute_difference_as_percent_of_the_mean_size": 3.7, "mean_absolute_difference_in_changes_between_members_as_percent_of_their_mean_size": 13.0}, "PBEsol against r²SCAN+rVV10": {"on_each_member's_sign": {"agree": 2, "disagree": 0}, "on_each_pair's_order": {"agree": 1, "disagree": 0}, "mean_difference": -72.0, "mean_absolute_difference_as_percent_of_the_mean_size": 3.2, "mean_absolute_difference_in_changes_between_members_as_percent_of_their_mean_size": 17.4}}}, {"quantity": "the harmonic wavenumber of the mean A–H stretch of AH, after the step, in cm⁻¹", "methods_and_checks": ["Plane-wave PAW DFT on slabs in VASP 6.6.1, with each method's force constants at its own minimum, for the atoms around the named group alone. In the quantity's name, M stands for an added group's central atom, A for one of the face's own atoms other than C, N, O or a chalcogen, and Hal for a halogen. A mean is over r²SCAN+rVV10's modes of that motion, by our code's assignment, whatever their phase or intensity, so neither it nor a highest mode need be where a member's band peaks. The other methods' modes are matched to those. Anharmonicity, which these values lack, lowers a stretch of H by about 4%, or more if it's hydrogen-bonded. Against 31 measured bands of groups on semiconductors, r²SCAN+rVV10's wavenumbers (with anharmonicity for stretches of H, and otherwise harmonic) are a median 0.6% off, or 12 cm⁻¹, with 12 too high. 30 are within 6%, and the worst is 7% off. Of 23 differences of 20 cm⁻¹ or more between like bands, 23 have the right sign, and their median error is 30%. That passed our marks, which were a median of 2.5%, nine in ten within 6%, four signs in five, and differences to 50%."], "members": [{"member": "at neighbouring atoms of two dimers in one row (bare Ge and bare Ge)", "note": "Here it's the mean Ge–H stretch of GeH on three Si.", "r²SCAN+rVV10": 2070.0, "rev-vdW-DF2": 1977.0, "PBEsol": 2004.0}, {"member": "at the two atoms of one dimer (bare Ge and bare Ge)", "note": "Here it's the mean Ge–H stretch of GeH on Ge and two Si.", "r²SCAN+rVV10": 2080.0, "rev-vdW-DF2": 1982.0, "PBEsol": 2011.0}], "agreement": {"margin": 10.0, "all methods": {"on_each_member's_sign": {"agree": 2, "disagree": 0}, "on_each_pair's_order": {"agree": 0, "disagree": 0, "too_close_to_tell": 1}}, "rev-vdW-DF2 against r²SCAN+rVV10": {"on_each_member's_sign": {"agree": 2, "disagree": 0}, "on_each_pair's_order": {"agree": 0, "disagree": 0, "too_close_to_tell": 1}, "mean_difference": -95.5, "mean_absolute_difference_as_percent_of_the_mean_size": 4.6, "mean_absolute_difference_in_changes_between_members_as_percent_of_their_mean_size": null}, "PBEsol against r²SCAN+rVV10": {"on_each_member's_sign": {"agree": 2, "disagree": 0}, "on_each_pair's_order": {"agree": 0, "disagree": 0, "too_close_to_tell": 1}, "mean_difference": -67.5, "mean_absolute_difference_as_percent_of_the_mean_size": 3.3, "mean_absolute_difference_in_changes_between_members_as_percent_of_their_mean_size": null}}}]}